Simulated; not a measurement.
{"series": "Light atoms in amorphous Ru₇₂B₂₈", "what_changes": "the guest", "about": "These values are gathered from the members' own records, and the series may have further members that aren't given here. A pair of members is compared in the methods that have both. The methods disagree on it if two put it in opposite orders, each by more than any stated margin, and it's otherwise too close to tell if one is within that margin. Signs are counted likewise. A percentage is null where the mean size is within the margin. Agreement between methods doesn't show that they're right.", "quantities": [{"quantity": "the solution energy at a cell's lowest site, from the element's gas (or diamond, or α-boron), in eV", "methods_and_checks": [{"for": ["H"], "about": "Plane-wave PAW DFT in VASP 6.6.1, as means over periodic cells of 100 to 120 atoms that learned potentials quenched. The learned potential PET-MAD-S 1.6 mapped the guest's sites and hops. r²SCAN chose among them, and relaxed the lowest site and the highest saddle. PBEsol and RPBE are single points on those structures, scaled to their own volumes of the host, and may themselves prefer others. No value includes vibrations, and the search can miss a lower site or chain. Between the cells of one glass, the activation energy of diffusion has a standard deviation of about 15%. The solution energy's is 0.06 eV for H in alloys and 0.2 eV in nitrides and carbides (of a typical 0.4 eV), 0.2 to 0.3 eV for N, O and F (about 10%), 0.3 to 0.4 eV for B, C and Cl (35 to 50%), and 0.2, 0.45 and 0.7 eV for He, S and Ar (about 20%). Br's is 0.7 eV, as large as its typical value. A smaller difference between two hosts may be chance. Its check against measurements missed. With zero-point terms, the main method's activation energies for H's hops in Pd–Si, Pd–Cu–Si and Fe–Ni–B were off by +32, +43 and −3%, or 26% on average, for a mark of 25% that was set beforehand. Four of those six measurements are of local hops, and against the two of long-range diffusion ours are about 50 and 80% too high. Near room temperature D was too low in all four glasses, by about 4 times (Fe–Ni–B), 30 (Pd–Si), several hundred or more (Ni–P) and 10⁵ (Ni–Zr, whose samples had less Zr and a few per cent of H). As effective barriers those are 34% too high on average, for the same mark, and their differences between the glasses were worse than a guess of none. In Pd–Si, r²SCAN's solution energy matched one that we derived from an isotherm, which is unsure by about 30%, while PBEsol's was 140% deeper and RPBE's about zero. The measured Fe–Ni glasses mostly had P or Mo too. A sample's H may fill its deepest sites, and against heavily loaded Ni–Zr and Ti–Ni our activation energies are about 70% higher."}, {"for": ["C", "N", "O", "F", "Cl"], "about": "Plane-wave PAW DFT in VASP 6.6.1, as means over periodic cells of 100 to 120 atoms that learned potentials quenched. The learned potential PET-MAD-S 1.6 mapped the guest's sites and hops. r²SCAN chose among them, and relaxed the lowest site and the highest saddle. PBEsol and RPBE are single points on those structures, scaled to their own volumes of the host, and may themselves prefer others. No value includes vibrations, and the search can miss a lower site or chain. Between the cells of one glass, the activation energy of diffusion has a standard deviation of about 15%. The solution energy's is 0.06 eV for H in alloys and 0.2 eV in nitrides and carbides (of a typical 0.4 eV), 0.2 to 0.3 eV for N, O and F (about 10%), 0.3 to 0.4 eV for B, C and Cl (35 to 50%), and 0.2, 0.45 and 0.7 eV for He, S and Ar (about 20%). Br's is 0.7 eV, as large as its typical value. A smaller difference between two hosts may be chance. This sort of case hasn't been checked against measurements. For H in metallic glasses, the same calculation mostly gave barriers that were too high, by 30 to 80%, and too low a D."}], "members": [{"member": "H", "r²SCAN": 0.02, "PBEsol": -0.19, "RPBE": 0.17}, {"member": "C", "note": "Its record lists doubts.", "r²SCAN": 0.3, "PBEsol": 0.19, "RPBE": 0.28}, {"member": "N", "note": "Its record lists doubts.", "r²SCAN": 0.27, "PBEsol": 0.0, "RPBE": 0.71}, {"member": "O", "note": "The mean activation energies are over only 2 of the 3 cells. Its record lists doubts.", "r²SCAN": -0.83, "PBEsol": -0.78, "RPBE": -0.36}, {"member": "F", "note": "Its record lists doubts.", "PBEsol": -0.38, "RPBE": -0.25}, {"member": "Cl", "note": "The mean activation energies are over only 2 of the 3 cells. Its record lists doubts.", "PBEsol": 1.71, "RPBE": 2.25}]}, {"quantity": "the activation energy of permeation: the highest saddle on the lowest endless chain, from the element's gas (or diamond, or α-boron), in eV", "methods_and_checks": [{"for": ["H"], "about": "Plane-wave PAW DFT in VASP 6.6.1, as means over periodic cells of 100 to 120 atoms that learned potentials quenched. The learned potential PET-MAD-S 1.6 mapped the guest's sites and hops. r²SCAN chose among them, and relaxed the lowest site and the highest saddle. PBEsol and RPBE are single points on those structures, scaled to their own volumes of the host, and may themselves prefer others. No value includes vibrations, and the search can miss a lower site or chain. Between the cells of one glass, the activation energy of diffusion has a standard deviation of about 15%. The solution energy's is 0.06 eV for H in alloys and 0.2 eV in nitrides and carbides (of a typical 0.4 eV), 0.2 to 0.3 eV for N, O and F (about 10%), 0.3 to 0.4 eV for B, C and Cl (35 to 50%), and 0.2, 0.45 and 0.7 eV for He, S and Ar (about 20%). Br's is 0.7 eV, as large as its typical value. A smaller difference between two hosts may be chance. Its check against measurements missed. With zero-point terms, the main method's activation energies for H's hops in Pd–Si, Pd–Cu–Si and Fe–Ni–B were off by +32, +43 and −3%, or 26% on average, for a mark of 25% that was set beforehand. Four of those six measurements are of local hops, and against the two of long-range diffusion ours are about 50 and 80% too high. Near room temperature D was too low in all four glasses, by about 4 times (Fe–Ni–B), 30 (Pd–Si), several hundred or more (Ni–P) and 10⁵ (Ni–Zr, whose samples had less Zr and a few per cent of H). As effective barriers those are 34% too high on average, for the same mark, and their differences between the glasses were worse than a guess of none. In Pd–Si, r²SCAN's solution energy matched one that we derived from an isotherm, which is unsure by about 30%, while PBEsol's was 140% deeper and RPBE's about zero. The measured Fe–Ni glasses mostly had P or Mo too. A sample's H may fill its deepest sites, and against heavily loaded Ni–Zr and Ti–Ni our activation energies are about 70% higher."}, {"for": ["C", "N", "O", "F", "Cl"], "about": "Plane-wave PAW DFT in VASP 6.6.1, as means over periodic cells of 100 to 120 atoms that learned potentials quenched. The learned potential PET-MAD-S 1.6 mapped the guest's sites and hops. r²SCAN chose among them, and relaxed the lowest site and the highest saddle. PBEsol and RPBE are single points on those structures, scaled to their own volumes of the host, and may themselves prefer others. No value includes vibrations, and the search can miss a lower site or chain. Between the cells of one glass, the activation energy of diffusion has a standard deviation of about 15%. The solution energy's is 0.06 eV for H in alloys and 0.2 eV in nitrides and carbides (of a typical 0.4 eV), 0.2 to 0.3 eV for N, O and F (about 10%), 0.3 to 0.4 eV for B, C and Cl (35 to 50%), and 0.2, 0.45 and 0.7 eV for He, S and Ar (about 20%). Br's is 0.7 eV, as large as its typical value. A smaller difference between two hosts may be chance. This sort of case hasn't been checked against measurements. For H in metallic glasses, the same calculation mostly gave barriers that were too high, by 30 to 80%, and too low a D."}], "members": [{"member": "H", "r²SCAN": 0.71, "PBEsol": 0.57, "RPBE": 0.79}, {"member": "C", "note": "Its record lists doubts.", "r²SCAN": 2.01, "PBEsol": 1.94, "RPBE": 1.83}, {"member": "N", "note": "Its record lists doubts.", "r²SCAN": 1.95, "PBEsol": 1.62, "RPBE": 2.21}, {"member": "O", "note": "The mean activation energies are over only 2 of the 3 cells. Its record lists doubts.", "r²SCAN": 1.01, "PBEsol": 1.02, "RPBE": 1.35}, {"member": "F", "note": "Its record lists doubts.", "r²SCAN": 1.45, "PBEsol": 1.64, "RPBE": 1.87}, {"member": "Cl", "note": "The mean activation energies are over only 2 of the 3 cells. Its record lists doubts.", "r²SCAN": 4.56, "PBEsol": 4.22, "RPBE": 4.69}], "agreement": {"margin": 0.05, "all methods": {"on_each_member's_sign": {"agree": 6, "disagree": 0}, "on_each_pair's_order": {"agree": 12, "disagree": 1, "too_close_to_tell": 2}}, "PBEsol against r²SCAN": {"on_each_member's_sign": {"agree": 6, "disagree": 0}, "on_each_pair's_order": {"agree": 14, "disagree": 0, "too_close_to_tell": 1}, "mean_difference": -0.113, "mean_absolute_difference_as_percent_of_the_mean_size": 9.2, "mean_absolute_difference_in_changes_between_members_as_percent_of_their_mean_size": 16.4}, "RPBE against r²SCAN": {"on_each_member's_sign": {"agree": 6, "disagree": 0}, "on_each_pair's_order": {"agree": 13, "disagree": 1, "too_close_to_tell": 1}, "mean_difference": 0.175, "mean_absolute_difference_as_percent_of_the_mean_size": 12.1, "mean_absolute_difference_in_changes_between_members_as_percent_of_their_mean_size": 17.2}}}, {"quantity": "the activation energy of diffusion: the highest saddle on the lowest endless chain, over the lowest site, in eV", "methods_and_checks": [{"for": ["H"], "about": "Plane-wave PAW DFT in VASP 6.6.1, as means over periodic cells of 100 to 120 atoms that learned potentials quenched. The learned potential PET-MAD-S 1.6 mapped the guest's sites and hops. r²SCAN chose among them, and relaxed the lowest site and the highest saddle. PBEsol and RPBE are single points on those structures, scaled to their own volumes of the host, and may themselves prefer others. No value includes vibrations, and the search can miss a lower site or chain. Between the cells of one glass, the activation energy of diffusion has a standard deviation of about 15%. The solution energy's is 0.06 eV for H in alloys and 0.2 eV in nitrides and carbides (of a typical 0.4 eV), 0.2 to 0.3 eV for N, O and F (about 10%), 0.3 to 0.4 eV for B, C and Cl (35 to 50%), and 0.2, 0.45 and 0.7 eV for He, S and Ar (about 20%). Br's is 0.7 eV, as large as its typical value. A smaller difference between two hosts may be chance. Its check against measurements missed. With zero-point terms, the main method's activation energies for H's hops in Pd–Si, Pd–Cu–Si and Fe–Ni–B were off by +32, +43 and −3%, or 26% on average, for a mark of 25% that was set beforehand. Four of those six measurements are of local hops, and against the two of long-range diffusion ours are about 50 and 80% too high. Near room temperature D was too low in all four glasses, by about 4 times (Fe–Ni–B), 30 (Pd–Si), several hundred or more (Ni–P) and 10⁵ (Ni–Zr, whose samples had less Zr and a few per cent of H). As effective barriers those are 34% too high on average, for the same mark, and their differences between the glasses were worse than a guess of none. In Pd–Si, r²SCAN's solution energy matched one that we derived from an isotherm, which is unsure by about 30%, while PBEsol's was 140% deeper and RPBE's about zero. The measured Fe–Ni glasses mostly had P or Mo too. A sample's H may fill its deepest sites, and against heavily loaded Ni–Zr and Ti–Ni our activation energies are about 70% higher."}, {"for": ["C", "N", "O", "F", "Cl"], "about": "Plane-wave PAW DFT in VASP 6.6.1, as means over periodic cells of 100 to 120 atoms that learned potentials quenched. The learned potential PET-MAD-S 1.6 mapped the guest's sites and hops. r²SCAN chose among them, and relaxed the lowest site and the highest saddle. PBEsol and RPBE are single points on those structures, scaled to their own volumes of the host, and may themselves prefer others. No value includes vibrations, and the search can miss a lower site or chain. Between the cells of one glass, the activation energy of diffusion has a standard deviation of about 15%. The solution energy's is 0.06 eV for H in alloys and 0.2 eV in nitrides and carbides (of a typical 0.4 eV), 0.2 to 0.3 eV for N, O and F (about 10%), 0.3 to 0.4 eV for B, C and Cl (35 to 50%), and 0.2, 0.45 and 0.7 eV for He, S and Ar (about 20%). Br's is 0.7 eV, as large as its typical value. A smaller difference between two hosts may be chance. This sort of case hasn't been checked against measurements. For H in metallic glasses, the same calculation mostly gave barriers that were too high, by 30 to 80%, and too low a D."}], "members": [{"member": "H", "r²SCAN": 0.68, "PBEsol": 0.76, "RPBE": 0.63}, {"member": "C", "note": "Its record lists doubts.", "r²SCAN": 1.71, "PBEsol": 1.75, "RPBE": 1.55}, {"member": "N", "note": "Its record lists doubts.", "r²SCAN": 1.68, "PBEsol": 1.62, "RPBE": 1.51}, {"member": "O", "note": "The mean activation energies are over only 2 of the 3 cells. Its record lists doubts.", "r²SCAN": 1.74, "PBEsol": 1.7, "RPBE": 1.59}, {"member": "F", "note": "Its record lists doubts.", "r²SCAN": 2.27, "PBEsol": 2.02, "RPBE": 2.13}, {"member": "Cl", "note": "The mean activation energies are over only 2 of the 3 cells. Its record lists doubts.", "r²SCAN": 2.65, "PBEsol": 2.53, "RPBE": 2.42}], "agreement": {"margin": 0.05, "all methods": {"on_each_member's_sign": {"agree": 6, "disagree": 0}, "on_each_pair's_order": {"agree": 13, "disagree": 0, "too_close_to_tell": 2}}, "PBEsol against r²SCAN": {"on_each_member's_sign": {"agree": 6, "disagree": 0}, "on_each_pair's_order": {"agree": 13, "disagree": 0, "too_close_to_tell": 2}, "mean_difference": -0.0583, "mean_absolute_difference_as_percent_of_the_mean_size": 5.5, "mean_absolute_difference_in_changes_between_members_as_percent_of_their_mean_size": 18.5}, "RPBE against r²SCAN": {"on_each_member's_sign": {"agree": 6, "disagree": 0}, "on_each_pair's_order": {"agree": 13, "disagree": 0, "too_close_to_tell": 2}, "mean_difference": -0.15, "mean_absolute_difference_as_percent_of_the_mean_size": 8.4, "mean_absolute_difference_in_changes_between_members_as_percent_of_their_mean_size": 8.6}}}]}